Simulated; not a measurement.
{"conductor": "Ru (hcp)", "boundary": "Σ13 (31-40)[0001] symmetric tilt boundary", "disorientation_deg": 27.8, "series": ["The resistance of grain boundaries in Ru (hcp): symmetric tilt about [0001]", "The resistance of grain boundaries in Ru (hcp): twins by 180° about the boundary's normal", "The resistance of the Σ13 (31-40)[0001] symmetric tilt boundary in hcp conductors"], "method": "Landauer transmission at zero bias between two semi-infinite perfect crystals, from plane-wave PAW DFT in our DFT code, in r²SCAN, PBEsol and LAK (the meta-GGA of Lebeda, Aschebrock and Kümmel), all on one structure. The junction's potential comes from a slab of 146 atoms, with about 15 Å or more of each crystal, k-points that span 38 Å or more, a Gaussian smearing of 0.1 eV and no search for lower electronic states. The program then solved that slab again with Fermi–Dirac occupations at 300 K, on k-points that it chose for an error of 1% in the resistance (91 inequivalent ones in r²SCAN, where the table of runs counts the first run's). Each crystal's potential comes from a bulk run of its own. The plane waves fade out smoothly around 450 eV in r²SCAN, 360 eV in PBEsol and 570 eV in LAK. The conductance per area, G, is averaged over the electrons' energies at 300 K, with the atoms at rest, and is summed over 383 inequivalent k-points in r²SCAN, which the program refined. With G₁ and G₂ the perfect crystals' ballistic conductances, the specific resistance is 1/G − (1/G₁ + 1/G₂)/2, a formula that takes the arriving electrons' directions to be randomised. 1 fΩ m² is 10⁻¹⁵ Ω m².", "structure_found_by": "The clean boundary is flat, ordered and at 0 K. 13,219 trials on interatomic potentials, ranked by the learned potential PET-MAD, proposed its forms. r²SCAN relaxed the best in a periodic bicrystal, whose boundaries are about 12 Å apart, and this is the lowest that ended soundly, or the simplest that ties with it. It was then set between two perfect crystals at r²SCAN's lattice, which were held at the offset of that bicrystal's grains, and r²SCAN relaxed the 18 Å between them again, in a slab with about 7 Å or more of each.", "tests": "On 15 ordered grain boundaries in 11 conductors, 25 Å of each crystal in the slab changed the resistance by at most 0.5%. Relaxing a region about 10 Å thicker around each of those boundaries changed its resistance by at most 2%. As a second code, SIESTA with TBtrans repeated 200 of our smaller ordered boundaries in PBEsol, on the same structures and by the same formula. Of those, 95 had a guest, and 183 were drawn at random. It gave no result on 2 more. Our DFT code's whole resistance differed from SIESTA's by a median 1.3%, and by at most 20%.", "lab_check": "This method missed its lab check. As a share of what measured polycrystals show for each boundary crossed, which is itself uncertain by up to twofold, the median resistance of clean coincidence boundaries was about 90% in Al, 20% in Cu and 20% in Ni. Against less certain measurements it was about 50% in Au and 80% in Mo. Aluminium's coherent twin resisted 9 times as much as in its one measurement, in each of two programs. Earlier studies by this method missed too, as real boundaries in bulk metals resisted more than the calculated ones.", "results": {"r²SCAN": {"specific_resistance_fOhm_m2": 0.691, "conductance_per_fOhm_m2": 0.7257, "perfect_crystal's_ballistic_conductance_per_fOhm_m2": 1.46, "percent_of_channels_reflected": 50.2, "program's_estimate_of_the_k_sum's_error_in_the_conductance_percent": 0.8}, "PBEsol": {"specific_resistance_fOhm_m2": 0.698, "conductance_per_fOhm_m2": 0.7201, "perfect_crystal's_ballistic_conductance_per_fOhm_m2": 1.45, "percent_of_channels_reflected": 50.3, "program's_estimate_of_the_k_sum's_error_in_the_conductance_percent": 0.8}, "LAK": {"specific_resistance_fOhm_m2": 0.694, "conductance_per_fOhm_m2": 0.7246, "perfect_crystal's_ballistic_conductance_per_fOhm_m2": 1.46, "percent_of_channels_reflected": 50.2, "program's_estimate_of_the_k_sum's_error_in_the_conductance_percent": 0.8}}, "range_across_methods_as_percent_of_their_mean": 1.0, "resistivity_that_one_such_boundary_across_a_line_every_10_nm_would_add_uOhm_cm": {"r²SCAN": 6.91, "PBEsol": 6.98, "LAK": 6.94}, "copper_calculated_likewise": {"boundary": "Σ5 (210)[001] symmetric tilt boundary", "specific_resistance_fOhm_m2": {"r²SCAN": 0.142, "PBEsol": 0.14, "LAK": 0.146}, "this_boundary's_over_that": {"r²SCAN": 4.9, "PBEsol": 5.0, "LAK": 4.8}}, "the_boundary": {"about": "In r²SCAN, for the clean boundary in the periodic bicrystal. A bond joins atoms within 3.24 Å. An atom is disturbed if its neighbours lie, as a root mean square, over a tenth of the shortest bond from their places in either grain.", "lattice_constants_A": [2.704, 2.704, 4.262], "repeat's_area_A2": 41.6, "the_boundary's_plane_is": "a glide plane", "disturbed_atoms_per_nm2": 33.7, "net_bonds_missing_per_nm2": 9.6, "shortest_distances_A": {"bicrystal": {"Ru–Ru": 2.4}, "bulk": {"Ru–Ru": 2.64}}}, "its_electrons": {"method": "r²SCAN", "percent_reflected_at_0.15_eV_below_the_Fermi_level_at_it_and_0.15_eV_above": [51, 50, 50], "least_and_most_Bader_charge_e": {"between_the_crystals": {"Ru": [-0.04, 0.03]}, "in_the_lower_crystal": {"Ru": 0.0}}}, "structure": {"repeat_in_the_plane_A": [[4.2623, 0.0, 0.0], [0.0, 9.7498, 0.0]], "lower_crystal": {"fills_the_heights_below_A": 3.075, "vectors_A": [[4.2623, 0.0, 0.0], [0.0, 9.7498, 0.0], [0.0, -2.6249, 0.6495]], "atoms_A": [["Ru", 1.066, 6.562, 5.781], ["Ru", 3.197, 8.062, 6.214]]}, "atoms_between_A": [["Ru", 1.066, 7.314, 3.184], ["Ru", 3.197, 8.813, 3.609], ["Ru", 1.066, 4.683, 3.832], ["Ru", 3.197, 6.185, 4.272], ["Ru", 1.066, 2.052, 4.49], ["Ru", 3.197, 3.558, 4.901], ["Ru", 1.066, 9.179, 5.119], ["Ru", 3.197, 0.925, 5.586], ["Ru", 1.066, 6.558, 5.794], ["Ru", 3.197, 8.064, 6.193], ["Ru", 1.066, 3.936, 6.396], ["Ru", 3.197, 5.429, 6.903], ["Ru", 1.066, 1.314, 7.116], ["Ru", 3.197, 2.815, 7.475], ["Ru", 1.066, 8.466, 7.681], ["Ru", 3.197, 0.186, 8.247], ["Ru", 1.066, 5.818, 8.409], ["Ru", 3.197, 7.33, 8.757], ["Ru", 1.066, 3.223, 8.963], ["Ru", 3.197, 4.673, 9.512], ["Ru", 1.066, 0.547, 9.779], ["Ru", 3.197, 2.064, 10.037], ["Ru", 1.066, 7.701, 10.172], ["Ru", 3.197, 9.183, 11.004], ["Ru", 1.066, 5.048, 11.126], ["Ru", 3.197, 6.536, 11.328], ["Ru", 1.066, 2.609, 11.433], ["Ru", 1.066, 7.484, 12.557], ["Ru", 3.197, 1.661, 12.662], ["Ru", 1.066, 0.173, 12.864], ["Ru", 3.197, 4.308, 12.986], ["Ru", 1.066, 2.826, 13.819], ["Ru", 3.197, 6.939, 13.954], ["Ru", 1.066, 5.422, 14.212], ["Ru", 3.197, 9.548, 14.478], ["Ru", 1.066, 8.098, 15.027], ["Ru", 3.197, 2.455, 15.233], ["Ru", 1.066, 0.943, 15.581], ["Ru", 3.197, 5.061, 15.743], ["Ru", 1.066, 3.591, 16.309], ["Ru", 3.197, 7.69, 16.515], ["Ru", 1.066, 6.189, 16.875], ["Ru", 3.197, 0.554, 17.087], ["Ru", 1.066, 8.811, 17.594], ["Ru", 3.197, 3.189, 17.798], ["Ru", 1.066, 1.683, 18.197], ["Ru", 3.197, 5.8, 18.404], ["Ru", 1.066, 4.304, 18.871], ["Ru", 3.197, 8.433, 19.089], ["Ru", 1.066, 6.927, 19.5], ["Ru", 3.197, 1.31, 19.719], ["Ru", 1.066, 9.558, 20.158], ["Ru", 3.197, 3.938, 20.381], ["Ru", 1.066, 2.439, 20.806]], "upper_crystal": {"fills_the_heights_above_A": 20.916, "vectors_A": [[-4.2623, 0.0, 0.0], [0.0, -9.7498, 0.0], [0.0, 2.6249, 0.6495]], "atoms_A": [["Ru", 3.197, 3.187, 17.776], ["Ru", 1.066, 1.687, 18.209]]}}, "run_times": ["r²SCAN relaxation between two leads, in our DFT code (98 atoms): 15 s on one H200.", "r²SCAN transmission in our DFT code (146 atoms): 205 s on one H200.", "PBEsol transmission in our DFT code (146 atoms): 213 s on one H200.", "LAK transmission in our DFT code (146 atoms): 284 s on one H200."]}